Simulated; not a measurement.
{"formula": "Ag3Bi3NpS8", "space_group": "R-3m", "property": "magnetic ground state among collinear orders", "method": {"name": "r²SCAN", "program": "dft", "known_error": "On compounds of Ce, Yb and the actinides in our tests, it told rightly whether a magnet has a net moment or is an antiferromagnet in 29 of 41, and gave moments to 30 of 43 that have no magnetic order."}, "notes": ["The moments are spins alone, and a site's is that within a sphere whose radius is about 0.4 of its atom's shortest bond.", "A label such as S2 counts that element's sites, in the structure's order.", "A partly filled 5f shell has several states in r²SCAN, and a calculation can end in one that is up to 0.1 eV per atom above the lowest, with another gap and another ranking of the magnetic orders.", "The moments on neptunium are the spins alone, without the orbital moment, which opposes the spin and is usually as large or larger. The real moments on neptunium, and their order, may be quite different, or they may vanish.", "r²SCAN puts the filled 5f levels of neptunium too high and the empty ones too low, so the real gap may be much wider than r²SCAN's. The ground state leaves out spin–orbit coupling, which may narrow or close its gap."], "caution": "Some of these results are doubtful; see the notes after them.", "values": {"magnetic_order": "ferromagnetic", "kind_of_order_is_decided_in_this_method": false, "net_moment_μB_per_formula_unit": 3.0, "magnetisation_T": 0.099, "site_moments_μB": {"Np": 2.96, "S2": -0.03}, "list_of_orders": [{"order": "spins opposed in all of the Np–Np pairs at 7.76 Å", "energy_meV_per_magnetic_atom": -206}, {"order": "spins opposed in 2/3 of the Np–Np pairs at 7.76 Å", "energy_meV_per_magnetic_atom": -206}, {"order": "spins opposed in 1/3 of the Np–Np pairs at 7.76 Å", "energy_meV_per_magnetic_atom": -205}, {"order": "parallel spins", "energy_meV_per_magnetic_atom": 0}]}, "structure": {"cell": {"a": 8.108, "c": 18.572}, "sites": [["Ag", "9d", 0.5, 0, 0.5], ["Bi", "9e", 0.5, 0, 0], ["Np", "3a", 0, 0, 0], ["S", "6c", 0, 0, 0.2468], ["S", "18h", 0.1604, 0.8396, 0.0819]], "relaxed_in": "r²SCAN", "starting_structure": "a calculated one from the Alexandria database"}, "ground_state": {"method": "r²SCAN", "program": "dft", "energy_above_hull_meV_per_atom": 8}, "notes_on_the_results": {"notes": ["By their coarse meshes of k-points, the list's energies can be several meV off.", "The magnetic order is undecided, since the states that were compared may fill their orbitals differently. The values are for the one that ends lowest.", "This is the lowest state found from five collinear starts. The list's distances and energies, per Np, are from rougher runs with fewer k-points, on the structure relaxed from parallel spins. With the two compared states relaxed and with the full k-points, the best other state lies 202 meV per Np higher. The list leaves out the state without moments, which lies at +2267.", "The rougher runs and the final ones disagree by far more than their k-points explain, so they probably reached different fillings of the orbitals. So the differences from parallel spins in the list aren't couplings of the spins, and the order is in doubt.", "Its bands and formation energy have no values with spin–orbit coupling, since the further runs for that didn't find the crystal's gap again, even without the coupling.", "The sizes of their spin moments in μB with the coupling, and in brackets without it, are: Np 2.80 (2.96), net 2.87 (3.00) per formula unit."]}}